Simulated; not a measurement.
{"formula": "La4AgAu", "space_group": "P4/mcc", "property": "magnetic ground state among collinear orders", "method": {"name": "r²SCAN", "program": "dft", "known_error": "On metals with no moment on V to Ni or in an f shell in our tests, it told rightly whether a magnet has a net moment or is an antiferromagnet in 4 of 7, gave moments to 7 of 18 that have no magnetic order, and made weak magnets' moments several times too large. Its competing phases and elements may have used any of our builds. Put on one zero, their energies agreed within 0.13 meV per atom in nine of ten, but about one magnetic run in fifty ended in another state."}, "notes": ["The moments are spins alone, and a site's is that within a sphere whose radius is about 0.4 of its atom's shortest bond.", "The values leave out spin–orbit coupling.", "r²SCAN can give a metal moments that are too large, or that the real one lacks, and can choose the wrong order."], "caution": "Some of these results are doubtful; see the notes after them.", "values": {"magnetic_order": "antiferromagnetic", "kind_of_order_is_decided_in_this_method": true, "net_moment_μB_per_formula_unit": 0.0, "site_moments_μB": {"La": [0.06, -0.06]}, "list_of_orders": [{"order": "the ground state's order (spins opposed in half of the La–La pairs at 3.76 Å and half at 4.22 Å)", "energy_meV_per_magnetic_atom": -28}, {"order": "spins opposed in all of the La–La pairs at 3.76 Å and none at 4.22 Å", "energy_meV_per_magnetic_atom": -20}, {"order": "spins opposed in half of the La–La pairs at 4.22 Å", "energy_meV_per_magnetic_atom": -8.7}, {"order": "parallel spins", "energy_meV_per_magnetic_atom": 0}]}, "structure": {"cell": {"a": 7.506, "c": 6.757}, "sites": [["La", "8m", 0.1767, 0.3311, 0], ["Ag", "2a", 0, 0, 0.25], ["Au", "2c", 0.5, 0.5, 0.25]], "relaxed_in": "r²SCAN", "starting_structure": "a calculated one from the Alexandria database"}, "ground_state": {"method": "r²SCAN", "program": "dft", "energy_above_hull_meV_per_atom": 31}, "notes_on_the_results": {"notes": ["By their coarse meshes of k-points, the list's energies can be several meV off.", "Spins are parallel out to 3.67 Å, and opposed in half of the La–La pairs at 3.76 Å and in all at 3.87 Å.", "This is the lowest state found from 38 collinear starts. The list's distances and energies, per La, are from rougher runs with fewer k-points, on the structure relaxed from parallel spins. With the full k-points, and relaxed only where that promised a gain, this state lies 29 meV per La below parallel spins. Relaxing this order promised next to no gain, so its structure is the one to which the parallel start relaxed. The list leaves out the state without moments, which lies at +5.3."]}}